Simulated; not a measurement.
{"material": "amorphous Si₃N₄", "defect": "S in place of N", "method": "These results are calculated by density functional theory, in the hybrid HSE06 unless a key names another functional. The film is modelled by 6 periodic cells, with no surface, which were chosen from 32 for a low energy, a wide gap and few dangling bonds. First learned NEP potentials quenched them from the melt at about 20 K/ps and a chosen density, with springs against gas molecules, and the learned PET-MAD-S 1.6 annealed those. r²SCAN then aged each by keeping whichever of over 100 local disturbances lowered it, and r²SCAN+rVV10 relaxed it to zero stress. Plain r²SCAN then relaxed its atoms once more. Each site is a random N atom of a cell. The film only relaxes about the defect, and isn't melted or annealed with it, so an impurity that was there during growth may be bonded otherwise. Our plane-wave PAW DFT code relaxed each charge at fixed volume and spin, first in r²SCAN (500 eV) from distorted starts and from the neighbouring charges' structures, and then in HSE06 (450 eV) from the best of those, at Γ. Spin–orbit coupling and zero-point motion are left out. Charged cells have Kumagai and Oba's correction, and vertical levels that of Gake et al., both in our own code, with the film's dielectric constants from perturbation theory in r²SCAN, at Γ in one to three of its cells.", "known_error": "In our tests, mostly on vacancies, H and main-group guests in oxides and nitrides, a site's thermodynamic level in HSE06 moved by 0.05 eV in VASP at the same structures (root mean square), by 0.2 in a cell four times as large, and by 0.2 with 60% more starts, which moved a mean of six sites by 0.1. Most hardly moved, and a few by 1 eV or more. Those starts moved HSE06's vertical levels by 0.4 eV, and formation energies in both HSE06 and r²SCAN by 0.2, apart from two sites in Si₃N₄. Where we compared them, HSE06's gaps of such cells lay from about 1.5 eV under measured ones (SiO₂ and AlN) to about 1 over (Nb₂O₅), so whether a level near an edge is in a real film's gap isn't settled.", "check_against_measurements": "We found no measured level of an identified defect in an amorphous nitride. In HSE06, eleven vertical levels in amorphous oxides were 0.9 eV from measured absorption, photoemission and detrapping energies (root mean square), which misses our bar of 0.6, though an absorption also has the attraction that these leave out. The error in a change was 1.2 eV, against 2.1 for predicting none. HSE06's thermodynamic levels in two silicate glasses failed against redox potentials in melts: under 80% of pairs were in order, and changes were worse than predicting none. A melt compensates each charge and these cells don't, and the errors follow the defect's charge, by about 1 eV for each unit.", "warnings": ["Some of these results are doubtful; see the notes after them."], "definitions": "A level is the Fermi level at which two relaxed charges are equal in energy, whatever barrier lies between them. A vertical level keeps the atoms of its first charge, and has no attraction between electron and hole. Each method's edges are its own highest filled and lowest empty levels of the same cell with nothing added. They can be tail states, and they and the film's own traps can lie on the miscoordinated atoms that a fast quench leaves. U is the level at which a charge gains an electron less that at which it loses one. It is given only at sites where every carrier is on or beside the defect, so its mean needn't be the difference of the mean levels. A carrier counts as spread if under about half of it lies in a sphere of 15 atoms' volume. So small a cell can't hold a shallow, hydrogen-like state. A state with no unpaired electron is spin-restricted. Each method has its own state of each charge, which is the lowest that it found, except that one with a spread carrier has to be 0.7 eV lower to count, and one with a carrier trapped elsewhere 0.5 eV. Charges that weren't tried can be lower, as the film itself can trap further carriers. A bond is any contact within 0.45 Å of the covalent radii's sum that no third atom bridges at over 80°. Formation energies have the Fermi level at the method's own valence edge, and exchange atoms with orthorhombic S₈ and N₂ molecules. They leave out what the glass itself gained, where undoing the defect shows a gain. An atom's spin or share is that in its Voronoi cell.", "charges_tried": ["+2", "+1", "0", "−1"], "site": "5 of 6", "place_angstrom": [2.41, 1.85, 3.49], "bonds_of_the_N_that_was_there_in_r2scan": "Si at 1.70, Si at 1.75, Si at 1.76 Å", "the_host_cells_atoms_by_number_of_bonds_in_r2scan": {"N": {"3": 62, "4": 2}, "Si": {"4": 46, "5": 2}}, "structure_before_relaxing_made_from_the_r2scan_host": {"lattice_angstrom": [[10.525, -0.231, 0.111], [-0.231, 10.888, -0.115], [0.111, -0.115, 10.634]], "positions_angstrom": {"N1": [6.14, 2.13, 5.63], "N2": [4.15, 8.65, 9.41], "N3": [0.0, 9.87, 6.11], "N4": [9.1, 1.1, 1.69], "N5": [2.66, 4.14, 2.03], "N6": [0.7, 3.73, 5.88], "N7": [0.6, 5.98, 2.21], "N8": [2.1, 9.37, 7.78], "N9": [10.3, 8.04, 4.06], "N10": [5.44, 8.87, 4.57], "N11": [0.12, 5.37, 7.87], "N12": [2.52, 6.54, 8.42], "N13": [10.25, 6.74, 10.46], "N14": [2.95, 8.1, 3.12], "N15": [2.86, 10.4, 5.28], "N16": [4.92, 2.4, 8.09], "N17": [0.61, 7.28, 6.35], "N18": [9.26, -0.08, 9.71], "N19": [9.66, 2.34, 9.97], "N20": [4.09, 3.38, 10.2], "N21": [3.01, 10.22, 1.38], "N22": [3.93, 6.18, 0.25], "N23": [1.98, 7.76, 0.43], "N24": [7.97, 9.68, 3.12], "N25": [8.22, 8.2, 5.68], "N26": [0.35, 0.19, 3.72], "N27": [6.12, 10.61, 1.55], "N28": [1.26, 1.12, 6.49], "N29": [5.15, 4.62, 6.05], "N30": [10.47, 2.83, 3.38], "N31": [7.03, 5.16, 3.85], "N32": [1.1, 1.26, 0.99], "N33": [8.49, 5.02, 9.68], "N34": [3.44, 2.35, 5.84], "N35": [1.78, 5.57, 4.56], "N36": [8.13, 8.81, 0.47], "N37": [6.83, 9.54, 8.66], "N38": [6.42, 5.4, 0.99], "N39": [5.69, 7.95, 1.97], "N40": [5.95, 7.3, 7.39], "N41": [8.55, 3.98, 1.61], "N42": [3.24, 7.78, 5.89], "N43": [8.38, 3.35, 5.62], "N44": [6.32, 7.19, 10.03], "N45": [8.67, 6.76, 2.26], "N46": [4.72, 10.14, 7.23], "N47": [7.15, 2.58, 10.06], "N48": [4.84, 0.74, 3.73], "N49": [4.03, 1.66, 1.36], "N50": [7.44, 1.88, 3.26], "N51": [3.21, 0.65, 9.47], "N52": [7.64, 5.71, 6.67], "N53": [7.04, 10.66, 5.75], "N54": [5.97, 4.81, 8.76], "N55": [2.23, 3.36, 8.13], "N56": [9.67, 5.49, 4.77], "N57": [7.55, 1.21, 7.78], "N58": [4.93, 3.42, 3.47], "N59": [4.44, 6.27, 3.86], "N60": [1.66, 4.91, 10.36], "N61": [8.75, 7.65, 8.43], "N62": [0.15, 9.09, 1.59], "N63": [9.34, 1.27, 5.51], "Si64": [6.0, 5.54, 7.22], "Si65": [1.6, 10.38, 6.49], "Si66": [8.34, 9.19, 9.41], "Si67": [9.95, 9.41, 3.14], "Si68": [3.11, 4.68, 0.42], "Si69": [2.07, 8.8, 1.75], "Si70": [3.39, 1.04, 4.69], "Si71": [2.76, 0.76, 0.57], "Si72": [5.68, 3.25, 9.38], "Si73": [6.94, 5.61, 9.91], "Si74": [6.44, 10.62, 7.35], "Si75": [1.4, 4.75, 3.05], "Si76": [4.68, 0.23, 2.08], "Si77": [8.56, 3.54, 10.53], "Si78": [7.62, 5.35, 2.2], "Si79": [7.73, 0.42, 2.46], "Si80": [8.31, 1.43, 9.26], "Si81": [0.03, 0.45, 5.46], "Si82": [3.52, 10.02, 8.53], "Si83": [10.05, 1.04, 0.24], "Si84": [0.92, 6.4, 0.55], "Si85": [4.72, 7.88, 3.34], "Si86": [3.43, 2.38, 8.95], "Si87": [5.4, 6.75, 0.8], "Si88": [5.9, 2.08, 3.99], "Si89": [7.67, 7.37, 7.05], "Si90": [4.92, 2.91, 6.47], "Si91": [7.75, 1.63, 6.09], "Si92": [7.14, 9.31, 4.81], "Si93": [3.21, 7.25, 9.87], "Si94": [9.61, 6.15, 8.97], "Si95": [9.91, 2.84, 5.18], "Si96": [3.59, 2.8, 2.58], "Si97": [9.41, 7.81, 1.01], "Si98": [4.15, 9.3, 5.74], "Si99": [8.1, 4.95, 5.23], "Si100": [0.47, 5.53, 5.91], "Si101": [5.34, 4.91, 4.3], "Si102": [8.87, 2.61, 2.54], "Si103": [2.08, 7.7, 7.17], "Si104": [0.91, 1.52, 2.78], "Si105": [9.96, 6.51, 3.39], "Si106": [2.89, 6.87, 4.43], "Si107": [6.92, 9.07, 1.65], "Si108": [1.61, 4.97, 8.63], "Si109": [10.02, 8.13, 5.72], "Si110": [5.72, 8.21, 8.82], "Si111": [1.89, 2.71, 6.55], "S112": [2.41, 1.85, 3.49]}}, "gap_in_hse06_ev": 4.1, "gap_in_r2scan_ev": 3.12, "levels": [{"charges": "+2/+1", "above_valence_edge_in_hse06_ev": 0.12, "below_conduction_edge_in_hse06_ev": 3.98, "above_valence_edge_in_r2scan_ev": -0.35, "notes_on_hse06": ["Here a carrier lies mainly on the film's atoms beyond the defect's first neighbours at charge +2, in a trap that the film has anyway or that the defect made."]}, {"charges": "+1/0", "above_valence_edge_in_hse06_ev": 2.19, "below_conduction_edge_in_hse06_ev": 1.91, "above_valence_edge_in_r2scan_ev": 1.49, "notes_on_hse06": ["Here a carrier lies mainly on the film's atoms beyond the defect's first neighbours at charge 0, in a trap that the film has anyway or that the defect made."]}, {"charges": "0/−1", "above_valence_edge_in_hse06_ev": 3.31, "below_conduction_edge_in_hse06_ev": 0.79, "above_valence_edge_in_r2scan_ev": 2.7, "notes_on_hse06": ["Here a carrier lies mainly on the film's atoms beyond the defect's first neighbours at charge 0, in a trap that the film has anyway or that the defect made."]}], "vertical_levels": [{"from_charge": "−1", "to_charge": "0", "above_valence_edge_in_hse06_ev": 2.59, "below_conduction_edge_in_hse06_ev": 1.52}], "states_in_hse06": [{"charge": "+2", "unpaired_electrons": 1, "carriers": "some trapped elsewhere in the film", "lowest_of_the_charges_tried_at_fermi_levels": "below 0.12 eV", "formation_energy_in_r2scan_ev": 2.12, "correction_included_in_hse06_ev": 0.84, "bonds_of_the_added_S": "Si at 2.14, Si at 2.14, Si at 2.20 Å", "atoms_with_most_spin": [{"atom": "N53", "spin": 0.72, "from_the_added_atom_angstrom": 6.0, "bonds": "Si at 1.71, Si at 1.76, Si at 2.12 Å"}], "unpaired_electrons_tried_in_either_method": [1], "starts": {"HSE06": 2, "r²SCAN": 11}, "largest_force_ev_per_angstrom": 0.018, "relaxed_positions_of_atoms_that_moved_over_0.15_angstrom": {"N5": [2.88, 4.33, 1.98], "N30": [10.17, 2.7, 3.41], "Si70": [3.48, 0.96, 4.83], "Si75": [1.75, 5.03, 3.03], "Si96": [3.76, 2.95, 2.44], "Si102": [8.71, 2.63, 2.53], "Si104": [0.35, 1.43, 2.57], "S112": [2.15, 2.13, 3.61]}}, {"charge": "+1", "unpaired_electrons": 0, "lowest_of_the_charges_tried_at_fermi_levels": "above 0.12 eV and below 2.19 eV", "formation_energy_in_r2scan_ev": 1.77, "correction_included_in_hse06_ev": 0.28, "bonds_of_the_added_S": "Si at 2.14, Si at 2.15, Si at 2.20 Å", "unpaired_electrons_tried_in_either_method": [0], "starts": {"HSE06": 1, "r²SCAN": 7}, "largest_force_ev_per_angstrom": 0.022, "relaxed_positions_of_atoms_that_moved_over_0.15_angstrom": {"N5": [2.85, 4.32, 1.98], "N30": [10.19, 2.71, 3.4], "Si70": [3.49, 0.97, 4.84], "Si75": [1.72, 5.01, 3.03], "Si96": [3.75, 2.94, 2.44], "Si102": [8.72, 2.64, 2.55], "Si104": [0.35, 1.43, 2.57], "S112": [2.16, 2.13, 3.62]}}, {"charge": "0", "unpaired_electrons": 1, "carriers": "some trapped elsewhere in the film", "lowest_of_the_charges_tried_at_fermi_levels": "above 2.19 eV and below 3.31 eV", "formation_energy_in_r2scan_ev": 3.26, "bonds_of_the_added_S": "Si at 2.15, Si at 2.16, Si at 2.19 Å", "atoms_with_most_spin": [{"atom": "Si75", "spin": 0.52, "from_the_added_atom_angstrom": 2.8, "bonds": "N at 1.74, N at 1.77, N at 1.77 Å"}], "unpaired_electrons_tried_in_either_method": [1], "starts": {"HSE06": 3, "r²SCAN": 15}, "largest_force_ev_per_angstrom": 0.023, "relaxed_positions_of_atoms_that_moved_over_0.15_angstrom": {"N5": [2.93, 4.39, 1.98], "N26": [0.2, 0.14, 3.74], "N30": [10.08, 2.61, 3.44], "N50": [7.32, 1.78, 3.21], "N63": [9.35, 1.29, 5.72], "Si75": [1.62, 4.84, 3.09], "Si96": [3.74, 2.98, 2.43], "Si102": [8.67, 2.6, 2.55], "Si104": [0.32, 1.43, 2.59], "S112": [2.13, 2.16, 3.6]}}, {"charge": "−1", "unpaired_electrons": 0, "carriers": "on or beside the defect", "lowest_of_the_charges_tried_at_fermi_levels": "above 3.31 eV", "formation_energy_in_r2scan_ev": 5.96, "correction_included_in_hse06_ev": 0.11, "bonds_of_the_added_S": "Si at 2.16, Si at 2.17, Si at 2.18, Si at 2.54 Å", "other_minima": [{"uncorrected_energy_over_this_in_hse06_ev": 0.2, "unpaired_electrons": 2, "carriers": "some trapped elsewhere in the film"}], "unpaired_electrons_tried_in_either_method": [0, 2], "starts": {"HSE06": 2, "r²SCAN": 19}, "largest_force_ev_per_angstrom": 0.013, "relaxed_positions_of_atoms_that_moved_over_0.15_angstrom": {"N5": [3.02, 4.45, 1.98], "N22": [3.99, 6.25, 0.08], "N30": [9.98, 2.56, 3.49], "N50": [7.28, 1.76, 3.21], "N63": [9.35, 1.29, 5.79], "Si75": [1.56, 4.72, 3.06], "Si96": [3.75, 3.01, 2.43], "Si102": [8.63, 2.59, 2.55], "Si104": [0.34, 1.48, 2.63], "S112": [2.08, 2.3, 3.62]}}], "notes_on_the_results": {"warnings": ["In Si₃N₄, in both HSE06 and r²SCAN, a longer search lowered a few sites of defects in place of N by 2 eV or more, as the network rebonded about them, so these formation energies are the least settled."]}}